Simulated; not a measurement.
{"formula": "Cs2MgZn3F12", "space_group": "R-3m", "property": "relaxed structure and formation energy", "method": {"name": "r²SCAN", "program": "dft", "known_error": "On oxides and halides in our tests, it missed measured formation enthalpies by 0.07 eV per atom and volumes by 1% on average. Its competing phases and elements may have used any of our builds. Put on one zero, their energies agreed within 0.13 meV per atom in nine of ten, but about one magnetic run in fifty ended in another state."}, "notes": ["A learned potential took the relaxation's first steps, and DFT finished it. No distortion of lower symmetry was looked for, except any that an order of spins or orbitals brings, so the crystal may be unstable against one.", "The hull is built from a list of measured and predicted phases of these elements, in the same method. Most of those were relaxed by a learned potential and then loosely by DFT, which in a few left the potential's cell as it was.", "The states at the Fermi level are averaged over about 0.1 eV.", "A label such as F1 counts that element's sites, in the structure's order.", "The formation energy is relative to bcc Cs, hcp Mg, hcp Zn and F₂ molecules.", "Our list of phases has no other structure of this formula, so none was compared.", "Without a U, r²SCAN can turn an insulating oxide or halide with moments into a metal.", "r²SCAN can give a metal moments that are too large, or that the real one lacks, and can choose the wrong order."], "values": {"formation_energy_eV_per_atom": -2.669, "energy_above_hull_meV_per_atom": 5, "cohesive_energy_eV_per_atom": 3.67, "band_gap_eV": 0.0, "states_at_fermi_level_per_eV_per_atom": 0.27, "unenhanced_sommerfeld_coefficient_mJ_per_K2_per_mol_of_atoms": 0.64, "density_g_per_cm3": 4.35, "volume_Å3_per_atom": 15.15, "magnetic_order": "ferromagnetic", "kind_of_order_is_decided_in_this_method": true, "net_moment_μB_per_formula_unit": 2.0, "dimensions_of_bonding": 3, "is_polar": false, "nearest_neighbours_Å": {"Zn–F": 1.91, "Mg–F": 1.98, "Cs–F": 3.13}, "neighbours": {"Cs": "18 F (6 at 3.13 to 3.17 and 12 at 3.66 to 3.71 Å)", "Mg": "6 F at 1.98 Å [MgF₆ octahedron, angles 86 to 94°]", "Zn": "6 F (2 at 1.91 and 4 at 1.96 Å) [ZnF₆ octahedron]", "F1": "2 Zn at 1.96 Å (139° apart) and 3 Cs (1 at 3.17 and 2 at 3.66 Å)", "F2": "1 Zn at 1.91 Å, 1 Mg at 1.98 Å and 1 Cs at 3.13 Å"}, "shortest_distances_of_other_pairs_Å": {"Mg–Zn": 3.61, "Zn–Zn": 3.67}, "lowest_mixture_of_other_formulas": [{"formula": "CsZn2F6", "space_group": "Fd-3m", "share_of_atoms": 0.7, "formation_energy_eV_per_atom": -2.483, "structure_is_by_analogy": true}, {"formula": "MgF2", "space_group": "P4_2/mnm", "share_of_atoms": 0.167, "formation_energy_eV_per_atom": -3.835, "structure_is_from": "the Materials Project"}, {"formula": "Cs2ZnF5", "space_group": "P4/mmm", "share_of_atoms": 0.089, "formation_energy_eV_per_atom": -2.551, "structure_is_from": "Alexandria"}, {"formula": "CsF3", "space_group": "R-3m", "share_of_atoms": 0.044, "formation_energy_eV_per_atom": -1.58, "structure_is_from": "our own calculations"}], "energy_above_that_mixture_meV_per_atom": 5}, "structure": {"cell": {"a": 7.335, "c": 17.552}, "sites": [["Cs", "6c", 0, 0, 0.3745], ["Mg", "3a", 0, 0, 0], ["Zn", "9d", 0.5, 0, 0.5], ["F", "18h", 0.1289, 0.8711, 0.1883], ["F", "18h", 0.1309, 0.8691, 0.9393]], "relaxed_in": "r²SCAN", "before_relaxation": {"source": "a calculated one from the Alexandria database", "space_group": "R-3m", "cell": {"a": 7.477, "c": 17.883}, "sites": [["Cs", "6c", 0, 0, 0.3742], ["Mg", "3a", 0, 0, 0], ["Zn", "9d", 0.5, 0, 0.5], ["F", "18h", 0.1297, 0.8703, 0.1887], ["F", "18h", 0.131, 0.869, 0.9401]]}}, "notes_on_the_results": {"notes": ["Through its 6 F, Mg shares corners with 6 Zn. Through its 6 F, Zn shares corners with 2 Mg and 4 Zn (Zn–F–Zn 139°). That count leaves out Cs.", "The relaxed crystal is itself among the listed phases, one from Alexandria.", "Its Fermi level lies about 0.5 eV below a gap of about 6.0 eV, with 2 holes between them for every 18 atoms."]}, "run_times": {"relaxation_and_ground_state": ["The learned potential PET-MAD, first guess at the structure, which DFT may not use (18 atoms): 18 s on 4 vCPUs (AMD EPYC).", "r²SCAN single point, 3 runs (18 atoms): from 9 s (4×4×4 k-mesh, light settings) to 19 s (4×4×4 k-mesh, spin-polarised, light settings) on 4 vCPUs (Intel Xeon), summing to 43 s.", "r²SCAN single point, 9 runs (spin-polarised): from 5 s (36 atoms, 32 k-points, light settings) to 32 s (36 atoms, 200 k-points) on 16 vCPUs, summing to 2.2 min.", "r²SCAN relaxation (18 atoms, 5×5×5 k-mesh, spin-polarised, 5 steps): 10 s on 16 vCPUs (Intel Xeon).", "r²SCAN single point with band energies, 2 runs (18 atoms, 400 k-points, spin-polarised): 16 s (bands at 101 k-points) and 22 s (bands at 4 k-points) on 16 vCPUs.", "Together these used 52 vCPU-minutes."]}}